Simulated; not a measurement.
{"formula": "YPd2Sn", "space_group": "Fm-3m", "property": "dilute substitutional solute", "of": {"solute": "Ir"}, "method": {"name": "r²SCAN supercell, relaxed in a fixed cell and corrected for its strain", "program": "dft", "known_error": "In pure non-magnetic metals, plain r²SCAN missed 22 measured heats of solution by 0.13 eV on average and up to 0.5, 32 changes of volume by 0.6 Å³ and up to 3.8, with transition metals' the worst, and 18 bindings with a vacancy by 0.07 eV and up to 0.2, and all three heats at saturation were 0.3 to 0.7 eV too high; no compound was checked."}, "notes": ["One atom of Ir took the place of one of Pd or Sn or Y in a supercell of 48 atoms that repeats every 9.5 Å, and the atoms were relaxed in the fixed cell. Each of three unlike sites was calculated.", "The values leave out spin–orbit coupling.", "The remaining notes are on the crystal's structure and ground state.", "A real form can lie above another if it is made at high pressure or temperature. DFT can also misrank two forms, as r²SCAN puts rutile above anatase, and hcp Co above bcc."], "caution": "Some of these results are doubtful; see the notes after them.", "values": {"heat_of_solution_from_its_element_eV": null, "heat_of_solution_at_saturation_eV": null, "change_of_volume_Å3_per_solute_atom": null}, "structure": {"cell": {"a": 6.752}, "sites": [["Y", "4a", 0, 0, 0], ["Pd", "8c", 0.25, 0.25, 0.25], ["Sn", "4b", 0.5, 0.5, 0.5]], "relaxed_in": "r²SCAN", "starting_structure": "a measured one from the Crystallography Open Database"}, "ground_state": {"method": "r²SCAN", "program": "dft", "energy_above_hull_meV_per_atom": 27, "magnetic_order": "none"}, "notes_on_the_results": {"notes": ["With the Ir on Sn, a check fails. Of the 23 atoms over 5.6 Å away, it moves 4 by more than the 0.5 Å that is allowed. The largest such move is Pd's 0.61 Å, so the supercell may be too small for it, or the crystal unstable. So the numbers below are only as calculated, and none counts as a value.", "Its heat of solution on Pd is 0.12 eV, counted from fcc Ir (space group Fm-3m). That is for the growth of the host that favours the solute most, with a chemical potential, counted from the element at 0 K, of −0.60 eV for Pd, in equilibrium with solid Y₃Pd₇Sn₃ (structure by analogy) and solid YPdSn from the Materials Project. The heat would be 0.30 eV on Sn and 1.40 eV on Y, in the growth that favours each. So those differences needn't be site preferences. The Ir prefers the site of Pd to that of Sn by 0.24 eV where the host is grown poorest in Pd or Y, and the site of Pd to that of Sn by 0.18 eV where it is poorest in Sn. At saturation the heat on Pd is 0.60 eV, with chemical potentials, counted from the elements at 0 K, of −0.48 eV for Ir and −0.60 eV for Pd, in equilibrium with solid YPdSn from the Materials Project and solid Y₃IrPd₂Sn₃ from OQMD. That heat depends on how stable solid Y₃IrPd₂Sn₃ really is, for which only a predicted structure was used. The higher the heat at saturation, the less dissolves.", "With the Ir on Pd, relaxing moves the nearest atoms: 4 Y by under 0.01 Å; 4 Sn by 0.03 Å inwards; 6 Pd by 0.02 Å inwards. The Ir stays on the site, and as nearest neighbours has 4 Sn at 2.89 Å, 4 Y at 2.92 Å and 6 Pd at 3.36 Å. By the cell's stress and the host's bulk modulus, each atom of Ir would shrink the crystal by 2.0 Å³, or 10% of a mean atom's volume. The Ir has next to no moment.", "With the Ir on Y, a check fails. Of the 23 atoms over 5.6 Å away, it moves 4 by more than the 0.5 Å that is allowed. The largest such move is Pd's 0.52 Å, so the supercell may be too small for it, or the crystal unstable. That bears only on a much dearer site's figure.", "No site between the atoms was calculated. Each cell was relaxed again after the Ir had been pushed 0.3 Å off its place, so that no symmetry could hold it. That lowered the cell's energy by 0.33 eV for the lone Ir on Y, and the results above are for that form. A lower form may still have been missed. Zero-point motion and the entropy of vibrations are left out.", "The remaining notes are on the crystal's structure and ground state.", "The crystal lies 27 meV per atom above another structure of this formula, one built by analogy with a form of YPt₂Sn, in space group P6_3/mmc."]}, "run_times": {"this_property": ["Choice of a supercell: 2 s on 16 vCPUs (AMD EPYC).", "r²SCAN single point (4 atoms, 12×12×12 k-mesh): 5 s on 4 vCPUs (AMD EPYC 9R45).", "r²SCAN single point, 2 runs (4 atoms, 12×12×12 k-mesh): 7 s each on 4 vCPUs (AMD EPYC).", "r²SCAN single point, 9 runs (48 atoms): from 36 s (18 k-points, spin-polarised) to 6.7 min (144 k-points) on 16 vCPUs, summing to 18 min.", "r²SCAN relaxation in a fixed cell, 10 runs (48 atoms, 18 k-points): from 24 s (6 steps) to 2.4 min (12 steps) on 16 vCPUs, summing to 10 min.", "Together these used 7.4 vCPU-hours.", "Its runs, timed or not, include those on the perfect crystal, but not any shared ones behind its elements' energies and its competing phases."]}}